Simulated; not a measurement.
{"formula": "Pb3Ti2O7", "space_group": "I4/mmm", "property": "Seebeck coefficient against doping and temperature", "of": {"carriers": "electrons"}, "method": {"name": "Boltzmann equation at a constant relaxation time, on HSE06's bands with spin–orbit coupling", "program": "The DFT code and BoltzTraP2 26.3.1", "known_error": "In our only tests with gaps over 1 eV in r²SCAN, on three oxides and TiCoSb, whose gaps reach 2.2 eV, it fell short of all 14 measured coefficients, typically by a third. Our tests had bands that were fitted to HSE06's levels at fewer k-points. Our checks add no k-points between the lines that a note describes, so a value can occasionally be off by several times what they show, above all where many bands cross near an edge, as in a supercell."}, "notes": ["Each mass is that of one parabolic band with as many electrons and the same conductivity or Seebeck coefficient.", "While one sign of carrier conducts, the coefficient depends on how the relaxation time changes with energy, and not on its length. The second set of values has scattering in proportion to the density of states, which in doped crystals missed measurements by more, nearly always falling short, and sometimes had the wrong sign.", "Doping only moves the Fermi level in the static crystal's bands, which is crude at 10²¹ per cm³. Phonon drag and polarons are left out, and whether the crystal can be so doped or so heated isn't calculated.", "The remaining notes are on the crystal's structure and ground state.", "The gap in r²SCAN is typically 20 to 30% too narrow, by our tests."], "caution": "Some of these results are doubtful; see the notes after them.", "structure": {"cell": {"a": 3.923, "c": 20.747}, "sites": [["Pb", "2a", 0, 0, 0], ["Pb", "4e", 0, 0, 0.1857], ["Ti", "4e", 0, 0, 0.4034], ["O", "2b", 0, 0, 0.5], ["O", "4e", 0, 0, 0.3096], ["O", "8g", 0, 0.5, 0.0958]], "relaxed_in": "r²SCAN", "starting_structure": "a calculated one from the Alexandria database"}, "values": {"net_doping_per_cm3": [1e+18, 1e+19, 1e+20, 1e+21], "seebeck_coefficient_microvolt_per_K": {"300 K": [-565, -366, -170, -48], "600 K": [-635, -436, -241, -90], "900 K": [-690, -492, -296, -133]}, "seebeck_coefficient_with_scattering_by_density_of_states_microvolt_per_K": {"300 K": [-559, -360, -163, -20], "600 K": [-612, -413, -214, -34], "900 K": [-644, -446, -247, -58]}, "seebeck_coefficient_by_axis_microvolt_per_K": {"a": {"300 K": [-565, -366, -170, -47], "600 K": [-634, -436, -240, -90], "900 K": [-689, -491, -295, -131]}, "c": {"300 K": [null, null, null, -149], "600 K": [-1026, -826, -611, -289], "900 K": [-993, -794, -586, -324]}}, "conductivity_over_relaxation_time_1e18_per_ohm_m_s": {"300 K": [0.04, 0.4, 3.9, 37], "600 K": [0.038, 0.38, 3.8, 35], "900 K": [0.036, 0.36, 3.6, 33]}, "conductivity_over_relaxation_time_by_axis_1e18_per_ohm_m_s": {"a": {"300 K": [0.06, 0.59, 5.9, 55], "600 K": [0.057, 0.57, 5.7, 53], "900 K": [0.054, 0.54, 5.4, 49]}, "c": {"300 K": [null, null, null, 0.19], "600 K": [4.4e-05, 0.00045, 0.0055, 0.34], "900 K": [0.00022, 0.0022, 0.025, 0.6]}}, "fermi_level_above_the_conduction_band_bottom_eV": {"300 K": [-0.12, -0.06, 0.02, 0.23], "600 K": [-0.27, -0.15, -0.02, 0.21], "900 K": [-0.45, -0.27, -0.08, 0.18]}, "conductivity_mass_in_electron_masses": {"300 K": [0.71, 0.71, 0.72, 0.77], "600 K": [0.74, 0.74, 0.74, 0.8], "900 K": [0.77, 0.77, 0.78, 0.85]}, "seebeck_mass_in_electron_masses": {"300 K": [1.7, 1.7, 1.6, 1.6], "600 K": [1.5, 1.5, 1.5, 1.6], "900 K": [1.5, 1.5, 1.5, 1.7]}, "highest_power_factor_over_relaxation_time_1e10_W_per_m_K2_s": {"300 K": 11, "600 K": 29, "900 K": 58}, "doping_at_that_power_factor_per_cm3": {"300 K": 1e+20, "600 K": 1e+21, "900 K": 1e+21}, "seebeck_coefficient_at_that_power_factor_microvolt_per_K": {"300 K": -166, "600 K": -90, "900 K": -133}, "with_a_coefficient_of_at_least_100_microvolt_per_K": {"highest_power_factor_over_relaxation_time_1e10_W_per_m_K2_s": {"600 K": 28}, "doping_at_that_power_factor_per_cm3": {"600 K": 8e+20}, "seebeck_coefficient_at_that_power_factor_microvolt_per_K": {"600 K": -101}}, "gap_of_these_bands_eV": 2.62}, "ground_state": {"method": "r²SCAN", "program": "dft", "energy_above_hull_meV_per_atom": 67, "magnetic_order": "none"}, "notes_on_the_results": {"notes": ["HSE06's levels were calculated at every k-point. A rough fit to them, from r²SCAN's bands, served only to choose the first of those k-points.", "The bands have a gap of 2.62 eV, against a gap of 1.80 eV in r²SCAN with spin–orbit coupling.", "Within 0.3 eV of their bottom, the conduction bands have minima at the zone-boundary point k = (0, 0, 1) (one valley), at Γ (one valley) and at the zone-boundary point k = (0.5, 0, 0.5) (2 valleys, 0.19 eV higher). Here k is in the reciprocal axes of the conventional cell. Valleys with a barrier of under 15 meV between them count as one. Where two bands cross, the interpolation can make the crossing look like a valley.", "The sums count the calculated bands' states within 1.2 eV of the band edges, with BoltzTraP2's limit on the Fermi function's argument (fd._FD_XMAX) set to 60. For the second set, our script finds the mean squared velocity at each energy in bins of 0.005 meV, on up to eight randomly shifted k-meshes.", "BoltzTraP2 interpolated the bands from 527 k-points that symmetry leaves distinct, and misses further points near the edges by about 1 meV. The crystal's lattice planes lie up to 10.4 Å apart, so each k-point near a band edge was put on a line of 16 across the zone, at right angles to those planes. As a check, the sums were repeated with lines of half as many, and with a Fourier series that is smoother from one line to the next, each time with other random shifts. That changes the given tables of Seebeck coefficients and conductivities by 3% or less, with a coefficient's size taken as at least 86 μV/K and at most 500. Any that it changes by over 5%, or doesn't give, is null, as is an axis's coefficient wherever its conductivity is. So is any mass or power factor that rests on one, or itself changes by over 10%, or whose best doping isn't settled.", "The values without an axis are for grains of all orientations side by side. It can conduct under 5% as well along c as it does at best, so the coefficient there is of little use.", "The highest power factor is sought among the dopings of 10¹⁷ to 10²¹ per cm³ that give the coefficient the carriers' own sign, and leave the Fermi level within 0.5 eV of the gap. At 600 and 900 K it is still rising at one of those limits. At 600 K its coefficient is under 100 μV/K in size, so the carriers' own conduction of heat would leave a poor thermoelectric."]}, "run_times": {"this_property": ["r²SCAN+SOC single point with band energies, 4 runs (12 atoms, 64 k-points): from 10 s (bands at 20 k-points) to 19 s (bands at 94 k-points) on 16 vCPUs (AMD EPYC), summing to 60 s.", "r²SCAN+SOC single point with band energies (12 atoms, 64 k-points, bands at 6 k-points): 17 s on 4 vCPUs (AMD EPYC).", "Gaussian-process model of a hybrid's correction to the bands, 4 runs: 1 to 2 s each on 4 vCPUs (AMD EPYC), summing to 6 s.", "HSE06+SOC single point with band energies, 3 runs (12 atoms, 25 k-points, light settings): from 53 s to 57 s (both of those: bands at 14 k-points) on 16 vCPUs (AMD EPYC), summing to 2.8 min.", "HSE06+SOC single point with band energies, 4 runs (12 atoms, 25 k-points, light settings): from 6.2 min (bands at 114 k-points) to 22 min (bands at 165 k-points) on 16 vCPUs (Intel Xeon), summing to 50 min.", "BoltzTraP2, band interpolation and Boltzmann transport, 3 runs (12 atoms, 9 bands): from 16 s (284 irreducible k-points) to 24 s (527 irreducible k-points) on 4 vCPUs (AMD EPYC), summing to 62 s.", "BoltzTraP2, band interpolation and search for valleys (12 atoms, 9 bands, 192 irreducible k-points): 5 s on 4 vCPUs (AMD EPYC).", "Together these used 15 vCPU-hours."]}}